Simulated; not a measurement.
{"formula": "C13H13ClCuN2O2", "space_group": "P-1", "property": "electric field gradients and quadrupole couplings", "method": {"name": "r²SCAN+rVV10", "program": "dft", "known_error": "In our tests on 74 crystals, none a known magnet or with a U, 83 quadrupole couplings lay typically 10% from the measured ones, but small ones can be far off, and in four salts with nearly degenerate d orbitals Fe's Mössbauer splittings were mostly 1.6 to 3 times too large."}, "notes": ["The gradients are for atoms at rest. Vzz is the tensor's principal value of largest size. A coupling is the size of eQVzz/h, for the isotope's tabulated quadrupole moment Q (Stone, IAEA, INDC(NDS)-0833, 2021). A site's number counts its element's sites in the structure's order.", "The gradients are those of the magnetic state, whose order, uneven filling of the orbitals or slight distortion can give a site a gradient or an asymmetry that the structure's symmetry forbids. Where it makes a site's atoms differ, the largest is given. An NQR line leaves out the hyperfine field of that order, which would split it.", "Our tests had no ²H, and no ¹⁴N in a molecule. Where water or a CH₃, NH₃ or NH₄ group turns, a measured coupling is an average, and can be far smaller.", "The remaining notes are on the crystal's structure and ground state.", "r²SCAN binds monovalent Cu in oxides too weakly against divalent Cu and the metal, by about 0.1 eV for each Cu atom in our test against measurement. So it makes Cu₂O unstable against CuO and Cu, though the real one is stable. r²SCAN binds monovalent Cu in halides too weakly against divalent Cu and the metal, by 0.3 to 0.5 eV for each Cu atom in our tests against measurement. So it makes the real CuCl, CuBr and CuI unstable, and halides with less Cu too stable.", "Without a U, the gap in r²SCAN+rVV10 of a compound with moments on an open d shell can be several times too narrow.", "r²SCAN+rVV10 can choose the wrong magnetic order, or give one to a crystal that really has none."], "caution": "Some of these results are doubtful; see the notes after them.", "values": {"sites": {"N1": {"Vzz_1e21_V_per_m2": -5.35, "asymmetry": 0.05, "isotope": "14N", "quadrupole_coupling_size_MHz": 2.64, "highest_NQR_line_MHz": 2.01}, "N2": {"Vzz_1e21_V_per_m2": -5.91, "asymmetry": 0.08, "isotope": "14N", "quadrupole_coupling_size_MHz": 2.92, "highest_NQR_line_MHz": 2.25}, "H1": {"Vzz_1e21_V_per_m2": 2.86, "asymmetry": 0.05, "isotope": "2H", "quadrupole_coupling_size_MHz": 0.198, "highest_NQR_line_MHz": 0.151}, "H2": {"Vzz_1e21_V_per_m2": 2.77, "asymmetry": 0.05, "isotope": "2H", "quadrupole_coupling_size_MHz": 0.192, "highest_NQR_line_MHz": 0.146}, "H3": {"Vzz_1e21_V_per_m2": 2.7, "asymmetry": 0.04, "isotope": "2H", "quadrupole_coupling_size_MHz": 0.187, "highest_NQR_line_MHz": 0.142}, "H4": {"Vzz_1e21_V_per_m2": 2.87, "asymmetry": 0.05, "isotope": "2H", "quadrupole_coupling_size_MHz": 0.198, "highest_NQR_line_MHz": 0.151}, "H5": {"Vzz_1e21_V_per_m2": 2.55, "asymmetry": 0.08, "isotope": "2H", "quadrupole_coupling_size_MHz": 0.176, "highest_NQR_line_MHz": 0.136}, "H6": {"Vzz_1e21_V_per_m2": 2.79, "asymmetry": 0.07, "isotope": "2H", "quadrupole_coupling_size_MHz": 0.193, "highest_NQR_line_MHz": 0.148}, "H7": {"Vzz_1e21_V_per_m2": 2.83, "asymmetry": 0.07, "isotope": "2H", "quadrupole_coupling_size_MHz": 0.196, "highest_NQR_line_MHz": 0.15}, "H8": {"Vzz_1e21_V_per_m2": 2.87, "asymmetry": 0.06, "isotope": "2H", "quadrupole_coupling_size_MHz": 0.198, "highest_NQR_line_MHz": 0.151}, "H9": {"Vzz_1e21_V_per_m2": 2.9, "asymmetry": 0.07, "isotope": "2H", "quadrupole_coupling_size_MHz": 0.201, "highest_NQR_line_MHz": 0.154}, "H10": {"Vzz_1e21_V_per_m2": 2.68, "asymmetry": 0.1, "isotope": "2H", "quadrupole_coupling_size_MHz": 0.185, "highest_NQR_line_MHz": 0.143}, "H11": {"Vzz_1e21_V_per_m2": 2.88, "asymmetry": 0.04, "isotope": "2H", "quadrupole_coupling_size_MHz": 0.199, "highest_NQR_line_MHz": 0.151}, "H12": {"Vzz_1e21_V_per_m2": 3.34, "asymmetry": 0.16, "isotope": "2H", "quadrupole_coupling_size_MHz": 0.231, "highest_NQR_line_MHz": 0.182}, "H13": {"Vzz_1e21_V_per_m2": 2.7, "asymmetry": 0.08, "isotope": "2H", "quadrupole_coupling_size_MHz": 0.187, "highest_NQR_line_MHz": 0.144}, "Cu": {"Vzz_1e21_V_per_m2": -3.95, "asymmetry": 0.92, "Vzz_axis": "at 89° to its shortest bond (to N)", "isotope": "63Cu", "quadrupole_coupling_size_MHz": 21.0, "highest_NQR_line_MHz": 11.9}, "C1": {"Vzz_1e21_V_per_m2": 3.14, "asymmetry": 0.11}, "C2": {"Vzz_1e21_V_per_m2": 3.47, "asymmetry": 0.78}, "C3": {"Vzz_1e21_V_per_m2": 4.15, "asymmetry": 0.08}, "C4": {"Vzz_1e21_V_per_m2": 3.09, "asymmetry": 0.14}, "C5": {"Vzz_1e21_V_per_m2": -2.46, "asymmetry": 0.85}, "C6": {"Vzz_1e21_V_per_m2": 3.05, "asymmetry": 0.58}, "C7": {"Vzz_1e21_V_per_m2": -2.14, "asymmetry": 0.55}, "C8": {"Vzz_1e21_V_per_m2": -3.2, "asymmetry": 0.65}, "C9": {"Vzz_1e21_V_per_m2": 3.02, "asymmetry": 0.23}, "C10": {"Vzz_1e21_V_per_m2": 2.08, "asymmetry": 0.26}, "C11": {"Vzz_1e21_V_per_m2": 2.42, "asymmetry": 0.04}, "C12": {"Vzz_1e21_V_per_m2": 3.44, "asymmetry": 0.03}, "C13": {"Vzz_1e21_V_per_m2": 3.7, "asymmetry": 0.06}, "O1": {"Vzz_1e21_V_per_m2": 12.2, "asymmetry": 0.14, "isotope": "17O", "quadrupole_coupling_size_MHz": 7.57, "highest_NQR_line_MHz": 2.26}, "O2": {"Vzz_1e21_V_per_m2": -16.4, "asymmetry": 0.95, "isotope": "17O", "quadrupole_coupling_size_MHz": 10.1, "highest_NQR_line_MHz": 2.7}, "Cl": {"Vzz_1e21_V_per_m2": 12.5, "asymmetry": 0.26, "isotope": "35Cl", "quadrupole_coupling_size_MHz": 24.8, "highest_NQR_line_MHz": 12.5}}}, "structure": {"cell": {"a": 6.734, "b": 9.023, "c": 10.279, "alpha": 99.89, "beta": 98.43, "gamma": 92.45}, "sites": [["N", "2i", 0.1505, 0.346, 0.239], ["N", "2i", 0.2233, 0.4245, 0.0211], ["H", "2i", 0.0554, 0.1457, 0.47], ["H", "2i", 0.0981, 0.4085, 0.4318], ["H", "2i", 0.095, 0.9313, 0.2846], ["H", "2i", 0.1653, -0.0063, 0.0684], ["H", "2i", 0.2273, 0.1989, 0.9278], ["H", "2i", 0.262, -0.0152, 0.6107], ["H", "2i", 0.2872, 0.3233, 0.7631], ["H", "2i", 0.354, 0.8798, 0.9193], ["H", "2i", 0.3763, 0.4962, 0.6123], ["H", "2i", 0.4027, 0.1554, 0.6058], ["H", "2i", 0.4043, 0.7714, 0.6921], ["H", "2i", 0.4533, 0.8499, 0.1761], ["H", "2i", 0.5255, 0.9873, 0.6143], ["Cu", "2i", 0.2058, 0.5491, 0.1919], ["C", "2i", 0.088, 0.1652, 0.3741], ["C", "2i", 0.111, 0.3134, 0.3541], ["C", "2i", 0.1072, 0.0479, 0.2711], ["C", "2i", 0.1468, 0.0821, 0.1503], ["C", "2i", 0.1658, 0.2322, 0.1366], ["C", "2i", 0.2072, 0.2805, 0.0154], ["C", "2i", 0.2671, 0.5054, 0.9251], ["C", "2i", 0.285, 0.6636, 0.9733], ["C", "2i", 0.3004, 0.4445, 0.796], ["C", "2i", 0.3364, 0.7586, 0.8865], ["C", "2i", 0.3501, 0.5408, 0.7126], ["C", "2i", 0.3659, 0.697, 0.7583], ["C", "2i", 0.4033, 0.0523, 0.6486], ["O", "2i", 0.2551, 0.7153, 0.0964], ["O", "2i", 0.4241, 0.0837, 0.7901], ["Cl", "2i", 0.2011, 0.6898, 0.3882]], "relaxed_in": "r²SCAN+rVV10", "starting_structure": "a measured one from the Crystallography Open Database"}, "ground_state": {"method": "r²SCAN+rVV10", "program": "dft", "energy_above_hull_meV_per_atom": 229, "magnetic_order": "antiferromagnetic", "kind_of_order_is_decided_in_this_method": false}, "notes_on_the_results": {"notes": ["By Löwdin's projections, Cu's d orbitals hold 9.34 electrons, and dxy + dx²−y² − (dxz + dyz)/2 − dz² is −0.52, with z along the axis of Vzz. These counts move charge from anions to cations, so they compare only between sites with like neighbours, and to about 0.03 electron. A positive imbalance makes Vzz more positive, but uneven p orbitals, which aren't counted, often outweigh it.", "Where the asymmetry is near 1, Vzz's sign and axis say little.", "The remaining notes are on the crystal's structure and ground state.", "Its volume ends 7% smaller than in the measured structure from which it began. The calculation leaves out thermal and zero-point expansion.", "The magnetic order is undecided, since the lowest states are too close to rank with confidence."]}, "run_times": {"this_property": ["r²SCAN+rVV10 single point with electric field gradients (64 atoms, 72 k-points, spin-polarised): 6.1 min on 16 vCPUs (Intel Xeon).", "r²SCAN+rVV10 single point (64 atoms, 72 k-points, spin-polarised): 6.5 min on 16 vCPUs (Intel Xeon).", "Together these used 3.3 vCPU-hours."]}}